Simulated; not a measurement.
{"property": "adsorption energy", "adsorbate": "N2O", "adsorbate_name": "nitrous oxide", "adsorbate_formula": "N2O", "surface": "bare CoSi₂(111), ending in a Si–Co–Si trilayer", "series": ["Adsorption of oxidants on bare CoSi₂(111), ending in a Si–Co–Si trilayer, changing the oxidant", "Adsorption of N2O on bare silicides and aluminides, changing the compound"], "definition": "The energy of the slab with one adsorbate, less those of the relaxed clean slab and the free adsorbate, so that a negative one means binding. It has no zero-point, thermal or spin–orbit term.", "method": "Plane-wave PAW DFT, with a dipole correction and Gaussian smearing of 0.2 eV, extrapolated to none. r²SCAN+rVV10 relaxed the slabs at a cutoff of 570 eV with a shifted 3×3 mesh. rev-vdW-DF2 and vdW-DF2 each relaxed the lowest structure and its references again, with no search of its own (so a looser form may be lower in it) and with the slab scaled to its own lattice, at 510 eV (570 for vdW-DF2). The free adsorbate is in a box, at Γ with 0.01 eV of smearing. The DFT code's cutoffs are the middle of a smooth edge, and its single points have its search for lower electronic states. The slab's runs have no spin.", "slab": "The slab was cut from the bulk crystal, with 3 Si–Co–Si trilayers. The lowest is held at the bulk's places. Its cell has 54 Si and 27 Co, and one adsorbate on one side, which is 0.91 per nm².", "search": "The learned potential PET-MAD with D3 and another learned potential proposed poses from 208 starts and 24 further moves. DFT took a few steps in 11 trials, and went on to relax 5. The search was for the whole molecule, and didn't look for its reactions, whose products may lie much lower. Starts were put in contact, so a barrier may lie between the gas and a structure here.", "known_errors": "This sort of face wasn't checked against measurements. On others r²SCAN+rVV10 mostly bound small adsorbates too strongly, with mean errors of 23% for atoms, radicals and CO on bare metals, 31% for other molecules there and 41% on bare conducting compounds. Against the RPA on its own structures, on Cu, Ru, Mo and TiN, r²SCAN+rVV10 bound molecules more strongly by 0.42 eV on average (44%, in 38 cases), and atoms and radicals by 0.45 eV (12%, in 17). rev-vdW-DF2 did so by 21% and 13%. In 70 random cases, two searches that were at least as thorough as this one differed by over 0.05 eV in five (by up to 1.2 eV, or about 50%), and in a sixth only one of them found a minimum with the molecule whole. So a lower structure is missed in a few per cent or more. In 25 cases, 1.3 to 2 times the area moved the energy by 0.02 eV on average (1%), and 0.19 at most. On ten metallic faces two more held layers moved CO's and O's energies by 0.06 eV on average (2%), and by 0.13 at most.", "adsorption_energy_eV": {"r²SCAN+rVV10": -1.58, "rev-vdW-DF2": -1.34, "vdW-DF2": null}, "why_null": {"vdW-DF2": "It didn't keep this form in that functional. It is split into N2 (with no bond to the surface) and O (bonded to the surface's Co and Si). Within the adsorbate 1 N–O bond opened."}, "agreement": "The 2 functionals agree on the sign. They span 0.24 eV, or 15% of r²SCAN+rVV10's value.", "lower_product_from_another_start": {"about": "So in r²SCAN+rVV10 the whole adsorbate is at best metastable. The barrier to this wasn't calculated and may be high, and other products may lie lower.", "binding": "It is split into N2 (bonded to the surface's Co) and O (bonded to the surface's Si). Within the adsorbate 1 N–O bond opened. Within the slab 4 Co–Si bonds opened and 1 Co–Si bond formed.", "energy_from_the_same_zero_eV": {"r²SCAN+rVV10": -3.44, "rev-vdW-DF2": -3.18, "vdW-DF2": -3.78}}, "log10_of_the_desorption_rate_per_s": {"about": "Only an estimate, which takes the binding energy for the barrier. Its prefactor of 1e16 per second is assumed, and could be off by two or three powers of ten. Each 0.1 eV of error in the energy is about another, and r²SCAN+rVV10 mostly binds too strongly, so the true rate is probably higher, and may lie outside the range. A reaction may come first.", "150 °C": {"r²SCAN+rVV10": -3, "range_over_the_functionals": [-3, 0]}, "300 °C": {"r²SCAN+rVV10": 2, "range_over_the_functionals": [2, 4]}}, "in_r²SCAN+rVV10": {"geometry": {"about": "A bond here is a distance within 0.4 Å of the sum of two covalent radii, or 0.3 Å with H.", "binding": "1 of its N is bonded to 1 Co and 1 Si of the surface; its O is bonded to 1 Si of the surface.", "bonds_to_the_surface": {"adsorbate N (which had bonds to 1 N) to surface Co": {"ang": [1.88], "bond_index_ICOBI": [0.38]}, "adsorbate O (which had bonds to 1 N) to surface Si": {"ang": [1.75], "bond_index_ICOBI": [0.64]}, "adsorbate N (which had bonds to 1 N) to surface Si": {"ang": [1.81], "bond_index_ICOBI": [0.71]}}, "height_of_its_lowest_N_over_the_outermost_Si_ang": 1.06, "its_most_changed_bonds_free_and_adsorbed_ang": {"N–O": [[1.179, 1.371]], "N–N": [[1.126, 1.246]]}, "largest_move_in_the_slab_but_for_H_ang": {"Si": 0.11}, "shortest_distance_to_its_periodic_images_ang": 9.27}, "parts_of_the_energy_eV": {"straining_the_slab": 0.16, "straining_the_adsorbate": 3.91, "joining_the_two_in_those_shapes": -5.65}, "rVV10's_term_within_the_whole_eV": -0.23, "bader_charges_e": {"net_on_the_adsorbate's_atoms": -1.58, "at_its_closest_bonds_before_and_after": {"surface Co": [-1.02, -0.75], "adsorbate O (which had bonds to 1 N)": [-0.36, -0.91], "adsorbate N (which had bonds to 1 N)": [0.19, -0.88], "surface Si": [0.41, 1.12]}}, "dipole_of_the_free_adsorbate_debye": 0.12, "work_function_clean_and_covered_eV": [5.33, 5.45], "d_band_centre_of_the_clean_site_from_the_fermi_level_eV": {"Co": -1.28}, "vibrations": {"about": "Harmonic and unscaled. The slab is fixed but for atoms bonded to the adsorbate (unless 6.5 or more times as heavy as their partner), so some modes are partly the slab's. The zero-point change is with all of it fixed. The adsorbed list has only modes with over 12% of their kinetic energy on the adsorbate. Modes against the surface are rough, and those under 100 cm⁻¹ aren't listed.", "free_per_cm": [2343, 1338, 617, 616], "adsorbed_per_cm": [1402, 864, 825, 619, 516, 468, 417, 352, 323, 254, 224, 217, 174, 168, 161, 107], "change_of_zero_point_energy_on_adsorption_eV": 0.01}, "other_relaxed_structures": [{"binding": "Its O is bonded to 1 Si of the surface; 1 of its N is bonded to 3 Si of the surface; 1 of its N is bonded to 2 Si of the surface. Within the slab 3 Co–Si bonds opened and 4 Co–Si bonds formed.", "closest_bonds": ["adsorbate O (which had bonds to 1 N) to surface Si, 1.78 Å", "adsorbate N (which had bonds to 1 N) to surface Si, 1.89 Å"], "energy_from_the_same_zero_eV": -1.17}], "structure": {"about": "In Å, from the slab's nearest atom, with z along the outward normal.", "cell_ang": [[11.259, 0.0, 0.0], [-5.629, 9.75, 0.0], [0.0, 0.0, 25.0]], "adsorbate": ["N 2.46 0.35 1.03", "N 1.79 -0.19 1.93", "O 0.44 -0.13 1.69"], "nearest_atoms_of_the_slab": ["Si 0.00 0.00 0.00", "Si 3.92 -0.09 0.04", "Co 1.93 1.03 -0.64", "Si 1.96 -1.13 -1.48", "Si 1.93 3.26 -0.05", "Co 0.08 -2.20 -0.77", "Si 3.82 2.10 -1.46", "Co 3.84 -2.20 -0.73", "Co -1.83 1.05 -0.71", "Co 5.69 1.03 -0.66", "Si 1.96 -3.31 -0.10", "Si 0.08 2.12 -1.46"]}}, "as_the_other_functionals_relaxed_it": {"rev-vdW-DF2": {"lattice_longer_by_percent": 0.8, "bond_from_its_N_to_Co_ang": 1.89}}, "orbital_levels_from_the_vacuum_eV": {"about": "An empty level within 1.2 eV of the vacuum is left out.", "r²SCAN+rVV10": {"free_adsorbate": {"highest_filled": -8.64, "lowest_empty": -1.22}}}, "runs_below": "They are those on the slab with its adsorbate, and any that ran out of memory. The references' had like inputs, and are left out with their warnings. The first steps were stopped after six on purpose, which the DFT code can call a failure.", "run_times": ["relaxations with a learned potential, and not DFT (84 atoms): 18 s on one shared H100.", "search for poses with the learned potential PET-MAD-S 1.6.0 and D3 (84 atoms): 1,103 s on 16 vCPUs (Intel Xeon).", "r²SCAN+rVV10 first steps from several poses in the DFT code, 3 runs (84 atoms): 759 to 1,394 s each on 8 vCPUs (AMD EPYC, Intel Xeon).", "r²SCAN+rVV10 relaxation, 4 runs (84 atoms): 91 to 701 s each on 8 vCPUs (AMD EPYC, Intel Xeon).", "r²SCAN+rVV10 forces at displaced structures, for vibrations, in the DFT code (84 atoms): 3,211 s on 8 vCPUs (AMD EPYC).", "r²SCAN+rVV10 single point, 3 runs (84 atoms): 214 to 483 s each on 8 vCPUs (AMD EPYC).", "rev-vdW-DF2 relaxation, 2 runs (84 atoms): 128 to 143 s each on 8 vCPUs (AMD EPYC).", "rev-vdW-DF2 single point, 2 runs (84 atoms): 56 to 134 s each on 8 vCPUs (AMD EPYC, Intel Xeon).", "vdW-DF2 relaxation, 2 runs (84 atoms): 277 to 1,095 s each on 8 vCPUs (AMD EPYC).", "vdW-DF2 single point, 2 runs (84 atoms): 81 to 166 s each on 8 vCPUs (AMD EPYC, Intel Xeon)."]}